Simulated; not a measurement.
{"formula": "C18H22N2O4", "space_group": "P-1", "property": "band gap", "method": {"name": "HSE06, without phonons or spin–orbit coupling, but for the values that name the coupling", "program": "dft", "known_error": "In our tests on crystals of molecules or rare-gas atoms, HSE06's gap was 2 to 4.6 eV narrower than our G₀W₀'s and 3.8 narrower than one measured band gap, though 0.3 above one edge of absorption."}, "notes": ["Coordinates of k are in the reciprocal axes of the conventional cell."], "values": {"band_gap_eV": 5.27, "gap_type": "indirect", "valence_top_at": "zone-boundary point k = (0.5, −0.5, 0)", "conduction_bottom_at": "Γ", "least_direct_gap_eV": 5.37, "least_direct_gap_at": "Γ", "band_gap_with_spin_orbit_eV": 5.27}, "structure": {"cell": {"a": 7.146, "b": 6.985, "c": 8.514, "alpha": 92.52, "beta": 92.26, "gamma": 114.43}, "sites": [["C", "2i", 0.0163, 0.2688, 0.0049], ["C", "2i", 0.0655, 0.5733, 0.4408], ["C", "2i", 0.0893, 0.1249, 0.281], ["C", "2i", 0.1409, 0.8641, 0.9102], ["C", "2i", 0.2214, 0.3339, 0.0615], ["C", "2i", 0.2558, 0.2579, 0.2031], ["C", "2i", 0.2932, 0.6518, 0.4868], ["C", "2i", 0.3915, 0.4765, 0.9676], ["C", "2i", 0.4341, 0.779, 0.3668], ["H", "2i", 0.0227, 0.6831, 0.1065], ["H", "2i", 0.0243, 0.7072, 0.4311], ["H", "2i", 0.032, 0.4914, 0.3235], ["H", "2i", 0.1149, 0.0641, 0.3907], ["H", "2i", 0.301, 0.9197, 0.9527], ["H", "2i", 0.2723, 0.0762, 0.675], ["H", "2i", 0.3327, 0.5192, 0.5095], ["H", "2i", 0.3333, 0.7504, 0.5976], ["H", "2i", 0.3658, 0.4049, 0.847], ["H", "2i", 0.3731, 0.6241, 0.9597], ["H", "2i", 0.4093, 0.2972, 0.254], ["O", "2i", 0.3702, 0.1718, 0.5923], ["O", "2i", 0.3763, 0.831, 0.2455], ["N", "2i", 0.1054, 0.9345, 0.7732]], "relaxed_in": "r²SCAN+rVV10", "starting_structure": "a measured one from the Crystallography Open Database"}, "ground_state": {"method": "r²SCAN+rVV10", "program": "dft", "energy_above_hull_meV_per_atom": 138, "band_gap_eV": 4.1, "magnetic_order": "none"}, "notes_on_the_results": {"notes": ["Spin–orbit coupling doesn't change the gap in r²SCAN on this structure, and so is taken not to change HSE06's.", "The remaining notes are on the crystal's structure and ground state.", "Its volume ends 8% smaller than in the measured structure from which it began. The calculation leaves out thermal and zero-point expansion."]}, "run_times": {"this_property": ["HSE06 single point with band energies (46 atoms, 18 k-points, bands at 6 k-points): 14 s on 16 vCPUs (AMD EPYC).", "r²SCAN single point, 2 runs (46 atoms): 8 s (32 k-points) and 14 s (120 k-points) on 16 vCPUs (AMD EPYC).", "r²SCAN single point with band energies, 2 runs (46 atoms, 32 k-points): 10 s (bands at 22 k-points) and 21 s (bands at 105 k-points) on 16 vCPUs (AMD EPYC).", "r²SCAN+SOC single point with band energies (46 atoms, 32 k-points, with a search for the band edges over many further k-points): 23 s on 16 vCPUs (Intel Xeon).", "Together these used 24 vCPU-minutes.", "Of these, the runs added for a study of the band edges with spin–orbit coupling (methods run: r²SCAN, r²SCAN+SOC) used 20 vCPU-minutes.", "A calculation may also rest on runs that weren't added for it."]}}